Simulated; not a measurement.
{"formula": "LaCe3Y2N6", "space_group": "C2/m", "property": "Bader charges", "method": {"name": "r²SCAN, with Bader's analysis of the density", "program": "our DFT code", "known_error": "In our tests on over 100 crystals, our DFT code's and VASP's mean charges of an element differed by 0.01 e in the median, and by about 0.3 e at most, in perchlorates, where our DFT code's match a calculation with all the electrons."}, "notes": ["A Bader charge is not an oxidation state: in a salt it's usually smaller, and in an alloy it also counts how the atoms share the space.", "Our own script averages the atoms' charges, and gives any maximum of the density on a bond between two like atoms of a non-metal or metalloid to those atoms.", "Electrons between the atoms, as in an electride, count as an atom's unless the density has a maximum there.", "The remaining notes are on the crystal's structure and ground state.", "r²SCAN leaves the 4f electron of trivalent Ce at the Fermi level, which can make an insulator a metal. A partly filled 4f shell has several states in r²SCAN, and a calculation can end in one that is up to 0.1 eV per atom above the lowest.", "r²SCAN can give a metal moments that are too large, or that the real one lacks, and can choose the wrong order."], "caution": "The crystal's structure or ground state is in some doubt; see the notes after the results.", "values": {"mean_charges_e": {"La": 1.69, "Ce": 1.81, "Y": 1.93, "N": -1.83}, "mean_basin_volumes_Å3": {"La": 19.3, "Ce": 17.8, "Y": 13.7, "N": 15.6}}, "structure": {"cell": {"a": 6.196, "b": 10.73, "c": 6.179, "beta": 109.47}, "sites": [["La", "2a", 0, 0, 0], ["Ce", "2d", 0, 0.5, 0.5], ["Ce", "4h", 0, 0.1675, 0.5], ["Y", "4g", 0, 0.3336, 0], ["N", "4i", 0.2654, 0, 0.7503], ["N", "8j", 0.2417, 0.326, 0.7474]], "relaxed_in": "r²SCAN", "starting_structure": "a calculated one from the Alexandria database"}, "ground_state": {"method": "r²SCAN", "program": "our DFT code", "energy_above_hull_meV_per_atom": 23, "magnetic_order": "antiferromagnetic", "kind_of_order_is_decided_in_this_method": false}, "notes_on_the_results": {"notes": ["The remaining notes are on the crystal's structure and ground state.", "The magnetic order is undecided, since the lowest states are too close to rank with confidence."]}, "run_times": {"this_property": ["Our DFT code, r²SCAN single point with Bader charges (24 atoms, 256 k-points, spin-polarised): 2.1 min on 16 vCPUs (Intel Xeon)."]}}